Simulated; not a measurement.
{"subject": "A step of wet etching: the Ge–Ge bond of GeH–Ge at a corner of a ten-atom cage cut from germanium and capped with H, as on a (111) face, attacked in water by H₂O₂, as an oxidant, with 3 further water molecules", "context": "The cluster is a free molecule that stands for one site of germanium, with no lattice to hold it. The etchant is met in peroxide baths. Clusters and etchants are crossed systematically, so this needn't be a workable etch, and one step's rate isn't a film's etch rate.", "cluster_smiles": "[GeH2]1[GeH]2[GeH2][GeH]3[GeH2][GeH]1[GeH2][GeH:1]([GeH2]2)[GeH2:2]3", "etchant_smiles": "[OH:3][OH:4]", "numbered_atoms": "1 is the centre, 2 leaves it, and 3 or an atom like it attacks, and parts from 4. Protons on N, O, S and halogens are free to move, so the names are of the starting forms.", "total_charge": 0, "method": {"search": "A learned potential (OrbMol-v2), with a correction for the solvent that we fitted to DFT, searched at random for the complexes, intermediates and saddles, with protons passing directly or by way of the other molecules. It kept only paths on which the named etchant breaks the named bond, though a water may bind the centre too, and which leave the cluster's other bonds whole. So an attack by another of the molecules, on another bond or on a capping group may be faster. Most of that search ran on a quicker network that we taught to copy the potential, which then refined the lowest. A further search sought only a 1,2-shift, in which the oxidant's O binds one end of the bond, and the other end moves on to it as the oxidant splits. All structures are closed shells, so no path by way of radicals, or of the solid's own electrons and holes, was searched.", "structures_and_vibrations": "B3LYP-D4 in PySCF, in a C-PCM continuum of water with SMD's radii (but at least 2 Å for metals), then converged the lowest candidates, followed each saddle downhill to both its ends by relaxations in short steps, and gave the vibrations, by differences of its forces. Its basis is def2-SVP on H to F, and def2-TZVP on heavier atoms without the main groups' f functions, with diffuse functions on N, chalcogens and halogens. Every structure, vibration and energy here is from DFT or beyond. ", "energies": "Final energies are single points by PySCF, in the def2-TZVPD basis with density fitting, in SMD's continuum of water at 25 °C, with SMD18's radii for Br and I and at least 2 Å for each metal. Elements past Kr have def2's scalar-relativistic core potentials, and there is no other relativity, no spin–orbit coupling and no counterpoise correction. The second continuum is C-PCM, with 1.2 times the van der Waals radii (1.32 Å for H, and at least 2.4 Å for metals) and no surface tensions. The values in a vacuum are on the same structures. There most ions with two or more negative charges don't bind their last electrons, which only the basis holds in.", "charges_and_bond_orders": "Charges, Wiberg's bond orders (both in intrinsic atomic orbitals) and frontier levels are ωB97M-V's in SMD. Atoms are numbered by their lines in that point's own structure, and angles are in degrees.", "free_energies": "A free energy adds to each method's energy the zero-point and thermal terms of a rigid rotor and harmonic oscillator, with Grimme's free-rotor entropy for soft modes, at 1 mol/L. Each state is the lowest arrangement that was found for it, with no symmetry number or entropy of conformers, so values are for one bond. Changes of conformer and of hydrogen bonds, the moves of protons away from an intermediate's centre or within the reactants' and products' complexes, and a metal's uptake of water are all taken to be fast.", "barriers_and_rates": "The barrier is the largest rise in free energy along the path, from the separate reactants, their complex, or any intermediate that is reached before that rise's top. B3LYP-D4, with estimated thermal terms, judges which minima off the path are so reached. But where such a minimum seemed deep enough to raise the barrier, and its way in lay within about 30 kJ/mol of that top, ωB97M-V at 25 °C settles it for all methods. Every method's barrier is along the path that is lowest by ωB97M-V, which needn't be its own lowest. Rates are Eyring's, with no tunnelling or recrossing. The continuum is that of pure water at 25 °C at every temperature, which is a rough stand-in for a hot or concentrated bath, and its own entropy is counted in the energy. Bringing molecules together costs a gas's entropy here, so a barrier from the separate reactants probably grows too fast with temperature, by roughly 15 kJ/mol in 100 K, and these rates give no reliable activation energy."}, "known_errors": "These calculations missed their check against measurements, in every method. On 31 measured rates of molecules in water, ωB97M-V's barriers are 13 kJ/mol (17%) off on average, which is over a hundredfold in rate. It orders 49 of 53 clearly different pairs of molecules' rates rightly, but its differences are about as far off as the measured ones are large. Against 19 etch rates of Si, Ge and their compounds, each taken as one site's barrier, it's 27 kJ/mol (30%) off, and orders only 16 of 21 clear pairs rightly, so it doesn't predict selectivities. Its 22 activation energies are 30 kJ/mol (51%) too low on average. No molecule tested an oxidation, fluoride's attack on Si, or any bond of Si or Ge but Si–O, and nothing tested HfO₂, ZrO₂, a low-k film or any III–V compound but AlN. For bonds of Ge, ωB97M-V rightly makes SiGe slower than Si in TMAH, but with a barrier 40 kJ/mol (46%) too high. That of Ge in H₂O₂ is 57 (83%) too high, which wrongly makes it slower than Si there, though it really etches far faster. In our oxidations by peroxides, ωB97M-V is on average 14 kJ/mol (about 12% of the barrier) above CCSD(T) at 100 highest saddles whose O–O is over 1.7 Å, by up to 49, but on average level with it at 292 shorter ones. So a barrier with a long O–O is probably too high, and its choice between two mechanisms with unlike O–O lengths is unreliable. The products' complex is the lowest oxidised form that was found, which may lie further steps beyond the last saddle. In our own tests, three new searches in place of the one, with an earlier and less thorough way of following them up, moved 102 barriers by 4 kJ/mol (6%) on average, 13 of them by over 10, and by at most 26. Converging and vibrating the structures again in a triple-zeta basis on every atom moved 21 smaller cases' barriers by 1.2 kJ/mol (1.4%) on average, and by at most 4. The forces leave out the grid's response. Adding it, on a finer grid, moved 34 structures' free energies by 0.3 kJ/mol on average (0.4% of a typical barrier), and by at most 3.", "separate_reactants": {"about": "The zero of every level is the cluster alone at 1 mol/L, and the etchant together with its waters at 1 mol/L, each in the continuum.", "cluster": {"centre": "Ge8", "centre's_charge": 0.04, "centre's_neighbours": [{"atoms": "Ge8–Ge10", "group": "GeH₂(Ge), which leaves", "length_ang": 2.441, "bond_order": 0.98, "charge": 0.17}, {"atoms": "Ge8–Ge7", "group": "GeH₂(Ge)", "length_ang": 2.441, "bond_order": 0.98, "charge": 0.17, "angle_from_the_leaving_atom": 109}, {"atoms": "Ge8–Ge9", "group": "GeH₂(Ge)", "length_ang": 2.441, "bond_order": 0.98, "charge": 0.17, "angle_from_the_leaving_atom": 109}, {"atoms": "Ge8–H22", "group": "H", "length_ang": 1.553, "bond_order": 0.96, "charge": -0.06, "angle_from_the_leaving_atom": 110}], "highest_filled_eV": -8.899, "lowest_empty_eV": 0.932}, "etchant_with_its_waters": {"molecules": "H₂O₂ + 3 H₂O", "highest_filled_eV": -10.452}}, "mechanism": "oxidation in one step", "lowest_path_found": [{"point": "the reactants' complex", "molecules": "Ge₁₀H₁₆ + H₂O₂ + 3 H₂O", "free_energy_at_25_C_kJ_per_mol": {"ωB97M-V": 24.6, "PBE0-D3(BJ)": 23.7, "r²SCAN-D4": 25.4, "LC-ωPBE-D3(BJ)": 22.6, "ωB97M-V in C-PCM": 46.7}, "energy_without_thermal_terms_by_ωB97M-V_kJ_per_mol": -32.0, "centre": "Ge8", "centre's_charge": 0.03, "centre's_neighbours": [{"atoms": "Ge8–Ge10", "group": "GeH₂(Ge), which leaves", "length_ang": 2.44, "bond_order": 0.98, "charge": 0.16}, {"atoms": "Ge8–Ge7", "group": "GeH₂(Ge)", "length_ang": 2.44, "bond_order": 0.98, "charge": 0.16, "angle_from_the_leaving_atom": 112}, {"atoms": "Ge8–Ge9", "group": "GeH₂(Ge)", "length_ang": 2.444, "bond_order": 0.98, "charge": 0.17, "angle_from_the_leaving_atom": 108}, {"atoms": "Ge8–H27", "group": "H", "length_ang": 1.553, "bond_order": 0.96, "charge": -0.06, "angle_from_the_leaving_atom": 110}]}, {"point": "saddle 1", "what": "Between the two ends of its descents, Ge8–O11 forms, Ge10–O11 forms, Ge8–Ge10 breaks, O11–O12 breaks, H32 moves from O11 to O13, H34 moves from O13 to O15, H36 moves from O14 to O12 and H39 moves from O15 to O14.", "unstable_mode_per_cm": "540i", "that_mode_mostly_changes": ["O11–O12", "Ge8–O11", "Ge10–O11"], "free_energy_at_25_C_kJ_per_mol": {"ωB97M-V": 175.7, "PBE0-D3(BJ)": 149.3, "r²SCAN-D4": 107.7, "LC-ωPBE-D3(BJ)": 207.0, "ωB97M-V in C-PCM": 179.2}, "energy_without_thermal_terms_by_ωB97M-V_kJ_per_mol": 126.6, "centre": "Ge8", "centre's_charge": 0.15, "centre's_neighbours": [{"atoms": "Ge8–Ge10", "group": "GeH₂(Ge)(O), which leaves", "length_ang": 2.616, "bond_order": 0.67, "charge": 0.28}, {"atoms": "Ge8–Ge7", "group": "GeH₂(Ge)", "length_ang": 2.436, "bond_order": 0.97, "charge": 0.18, "angle_from_the_leaving_atom": 125}, {"atoms": "Ge8–Ge9", "group": "GeH₂(Ge)", "length_ang": 2.481, "bond_order": 0.91, "charge": 0.16, "angle_from_the_leaving_atom": 93}, {"atoms": "Ge8–O11", "group": "OH(Ge)(O)", "length_ang": 2.393, "bond_order": 0.24, "charge": -0.45, "hydrogen_bonds_accepted": 0, "angle_from_the_leaving_atom": 57}, {"atoms": "Ge8–H27", "group": "H", "length_ang": 1.549, "bond_order": 0.96, "charge": -0.06, "angle_from_the_leaving_atom": 110}], "other_changing_bonds": [{"atoms": "Ge10–O11", "length_ang": 2.392, "bond_order": 0.23}, {"atoms": "O11–O12", "length_ang": 1.805, "bond_order": 0.64}]}, {"point": "the products' complex", "molecules": "Ge₁₀H₁₆O + 4 H₂O", "free_energy_at_25_C_kJ_per_mol": {"ωB97M-V": -314.2, "PBE0-D3(BJ)": -301.2, "r²SCAN-D4": -309.8, "LC-ωPBE-D3(BJ)": -312.5, "ωB97M-V in C-PCM": -290.9}, "energy_without_thermal_terms_by_ωB97M-V_kJ_per_mol": -372.7, "centre": "Ge8", "centre's_charge": 0.56, "centre's_neighbours": [{"atoms": "Ge8–Ge10", "group": "GeH₂(Ge)(O), which leaves", "length_ang": 3.314, "bond_order": 0, "charge": 0.68}, {"atoms": "Ge8–Ge7", "group": "GeH₂(Ge)", "length_ang": 2.452, "bond_order": 0.95, "charge": 0.14}, {"atoms": "Ge8–Ge9", "group": "GeH₂(Ge)", "length_ang": 2.44, "bond_order": 0.96, "charge": 0.15}, {"atoms": "Ge8–O12", "group": "O(Ge)", "length_ang": 1.843, "bond_order": 0.71, "charge": -0.88, "hydrogen_bonds_accepted": 2}, {"atoms": "Ge8–H27", "group": "H", "length_ang": 1.551, "bond_order": 0.93, "charge": -0.09}], "imaginary_modes_counted_as_real_per_cm": ["6i"]}], "barrier": {"at_25_C_kJ_per_mol": {"ωB97M-V": 175.7, "PBE0-D3(BJ)": 149.3, "r²SCAN-D4": 107.7, "LC-ωPBE-D3(BJ)": 207.0, "ωB97M-V in C-PCM": 179.2}, "range_over_the_methods_kJ_per_mol": 99.3, "that_range_as_percent_of_ωB97M-V's_barrier": 57, "by_ωB97M-V_it_runs": "from the separate reactants to saddle 1", "its_parts_by_ωB97M-V_kJ_per_mol": {"energy_in_a_vacuum": 77.3, "the_continuum": 49.3, "zero_point_energy": -3.6, "thermal_enthalpy": 2.0, "minus_T_times_entropy": 50.7}, "the_same_rise_by_the_structures'_B3LYP-D4_kJ_per_mol": 139.5}, "rates": [{"celsius": 25, "barrier_by_ωB97M-V_kJ_per_mol": 175.7, "log10_of_the_rate_per_second_with_1_mol_per_L_of_etchant": {"ωB97M-V": -18.0, "PBE0-D3(BJ)": -13.4, "r²SCAN-D4": -6.1, "LC-ωPBE-D3(BJ)": -23.5, "ωB97M-V in C-PCM": -18.6}, "log10_of_the_dilute_rate_constant_from_the_separate_reactants_by_ωB97M-V_L_per_mol_s": -18.0}, {"celsius": 80, "barrier_by_ωB97M-V_kJ_per_mol": 185.8, "log10_of_the_rate_per_second_with_1_mol_per_L_of_etchant": {"ωB97M-V": -14.6, "PBE0-D3(BJ)": -10.7, "r²SCAN-D4": -4.6, "LC-ωPBE-D3(BJ)": -19.2, "ωB97M-V in C-PCM": -15.1}}], "net_reaction": {"about": "That bond's reaction with the neutral reagent, between separate molecules in the continuum with no explicit water, each at 1 mol/L but for water, which is pure. The path's own products may differ from these, as by taking up water. Against eight measured equilibria, ωB97M-V's net reactions are 28 kJ/mol (109%) too favourable for the four in which HF replaces a borate's OH, and 6 (47%) off on average for the rest.", "smiles": "OO + [GeH2]1[GeH]2[GeH2][GeH]3[GeH2][GeH]1[GeH2][GeH]([GeH2]2)[GeH2]3 >> O + [O]1[GeH2][GeH]2[GeH2][GeH]3[GeH2][GeH]1[GeH2][GeH]([GeH2]2)[GeH2]3", "free_energy_at_25_C_kJ_per_mol": {"ωB97M-V": -325.7, "PBE0-D3(BJ)": -309.8, "r²SCAN-D4": -321.6, "LC-ωPBE-D3(BJ)": -322.2, "ωB97M-V in C-PCM": -318.6}, "energy_without_thermal_terms_by_ωB97M-V_kJ_per_mol": -338.8}, "other_saddles_or_held_points": {"about": "These are the structures' own B3LYP-D4 energies, with no thermal terms, above the reactants' complex. None is on the paths above.", "list": [{"between": ["the reactants' complex", "the products' complex"], "is_a_saddle": true, "energy_kJ_per_mol": 156.9, "changing_bonds_ang": ["Ge–Ge 2.59", "Ge–O 2.49", "Ge–O 2.02", "O–O 1.66", "O–H 1.39", "O–H 1.08"]}]}, "starts_in_the_search": 14513, "doubts": ["Some of these results are doubtful; see the notes after them."], "series": ["MH–M′ in a ten-atom cage, as on a (111) face, in which what changes is the elements", "GeH–Ge at a corner of a ten-atom cage cut from germanium and capped with H, as on a (111) face with each etchant"], "structures_ang": {"the separate cluster": ["Ge -1.566 -1.722 1.579", "Ge -0.397 -2.368 -0.465", "Ge -1.221 -1.020 -2.326", "Ge -0.829 1.345 -1.867", "Ge -1.996 1.979 0.180", "Ge -1.174 0.641 2.050", "Ge 1.222 1.018 2.327", "Ge 2.399 0.383 0.285", "Ge 1.996 -1.979 -0.183", "Ge 1.566 1.723 -1.577", "H -3.085 -1.989 1.428", "H -1.077 -2.589 2.766", "H -0.651 -3.872 -0.757", "H -2.734 -1.277 -2.541", "H -0.509 -1.432 -3.639", "H -1.352 2.201 -3.052", "H -3.522 1.771 0.009", "H -1.782 3.486 0.470", "H -1.921 1.045 3.350", "H 1.754 0.193 3.526", "H 1.493 2.508 2.656", "H 3.922 0.628 0.463", "H 2.546 -2.853 0.972", "H 2.758 -2.403 -1.464", "H 1.837 3.226 -1.313", "H 2.324 1.357 -2.878"], "the reactants' complex": ["Ge -3.983 -1.627 -0.152", "Ge -3.375 -0.608 -2.287", "Ge -1.394 -1.730 -3.173", "Ge 0.463 -1.485 -1.604", "Ge -0.185 -2.529 0.504", "Ge -2.135 -1.388 1.428", "Ge -1.720 0.997 1.748", "Ge -1.045 2.010 -0.367", "Ge -2.898 1.764 -1.941", "Ge 0.898 0.902 -1.342", "O 5.086 1.320 1.604", "O 4.518 2.366 0.788", "O 1.962 0.007 2.634", "O 3.742 -0.911 0.699", "O 2.162 2.664 2.075", "H -4.322 -3.126 -0.357", "H -5.260 -0.956 0.414", "H -4.550 -0.759 -3.291", "H -1.702 -3.230 -3.414", "H -1.013 -1.127 -4.549", "H 1.728 -2.187 -2.169", "H -0.547 -4.014 0.244", "H 0.987 -2.534 1.514", "H -2.524 -2.036 2.785", "H -0.667 1.237 2.855", "H -3.029 1.672 2.232", "H -0.731 3.516 -0.151", "H -4.161 2.482 -1.400", "H -2.546 2.438 -3.291", "H 1.162 1.511 -2.743", "H 2.173 1.151 -0.509", "H 4.673 0.501 1.233", "H 3.645 2.544 1.240", "H 1.083 -0.378 2.503", "H 2.531 -0.415 1.952", "H 3.356 -0.857 -0.190", "H 4.148 -1.790 0.753", "H 2.002 1.708 2.285", "H 1.468 2.898 1.440"], "saddle 1": ["Ge 0.778 -4.031 0.997", "Ge -1.575 -3.632 0.480", "Ge -1.734 -3.450 -1.948", "Ge -0.557 -1.420 -2.612", "Ge 1.797 -1.520 -1.977", "Ge 2.089 -2.065 0.384", "Ge 1.283 -0.229 1.770", "Ge -0.955 0.369 1.019", "Ge -2.367 -1.594 1.576", "Ge -1.722 0.399 -1.482", "O 0.190 1.596 -0.686", "O 1.615 2.555 -1.241", "O -1.109 3.900 -0.342", "O 2.518 3.790 0.960", "O 0.174 4.804 1.874", "H 1.268 -5.282 0.226", "H 0.971 -4.328 2.505", "H -2.433 -4.825 0.981", "H -3.209 -3.376 -2.413", "H -1.106 -4.701 -2.611", "H -0.674 -1.185 -4.141", "H 2.494 -2.594 -2.850", "H 2.494 -0.175 -2.302", "H 3.594 -2.321 0.663", "H 1.206 -0.697 3.245", "H 2.230 0.990 1.726", "H -1.510 1.613 1.756", "H -2.286 -1.773 3.115", "H -3.848 -1.320 1.222", "H -3.182 -0.036 -1.139", "H -1.892 1.682 -2.323", "H -0.318 2.460 -0.559", "H 2.126 1.765 -1.487", "H -0.719 4.284 0.486", "H -2.033 3.707 -0.123", "H 2.215 3.282 0.155", "H 2.856 3.113 1.566", "H 0.260 5.768 1.927", "H 1.071 4.476 1.600"], "the products' complex": ["Ge -3.666 -0.293 -1.704", "Ge -2.090 -1.857 -0.688", "Ge -1.994 -1.555 1.731", "Ge -1.733 0.767 2.440", "Ge -3.360 2.204 1.333", "Ge -3.070 1.990 -1.078", "Ge -0.776 2.495 -1.743", "Ge 0.863 0.759 -1.181", "Ge 0.071 -1.479 -1.747", "Ge 0.495 1.653 1.988", "O 4.077 1.016 0.794", "O 1.286 0.734 0.612", "O 4.662 -0.699 -1.374", "O 1.969 -1.713 1.582", "O 3.688 -2.938 -0.131", "H -3.641 -0.463 -3.243", "H -5.112 -0.594 -1.238", "H -2.543 -3.315 -0.969", "H -0.861 -2.426 2.332", "H -3.314 -2.082 2.350", "H -1.922 0.836 3.979", "H -3.160 3.670 1.790", "H -4.799 1.792 1.726", "H -4.004 2.994 -1.807", "H -0.710 2.601 -3.287", "H -0.324 3.863 -1.179", "H 2.227 1.092 -1.840", "H 1.108 -2.558 -1.370", "H -0.107 -1.526 -3.285", "H 1.503 1.444 3.138", "H 0.486 3.135 1.552", "H 3.097 0.955 0.766", "H 1.698 -0.839 1.201", "H 4.359 0.443 0.047", "H 3.967 -0.403 -1.982", "H 1.136 -2.185 1.735", "H 3.025 -2.534 0.488", "H 3.156 -3.448 -0.760", "H 4.308 -1.535 -0.978"]}, "notes_on_the_results": {"doubts": ["The structures' own method gives a barrier 36 kJ/mol lower, so ωB97M-V's own saddle may lie elsewhere."]}, "run_times": ["search by a learned potential (OrbMol-v2) plus a model of solvation, 3 runs (39 atoms): 555 to 1,124 s each on 32 vCPUs (AMD EPYC).", "convergence of saddles, with the descents to their ends, by B3LYP-D4 in C-PCM water, in PySCF, 2 runs (39 atoms): 8,038 to 8,923 s each on 32 vCPUs (AMD EPYC, Intel Xeon).", "relaxation of the lowest candidates by B3LYP-D4 in C-PCM water, in PySCF, 2 runs (39 atoms): 3,363 to 3,847 s each on 32 vCPUs (AMD EPYC, Intel Xeon).", "vibrations by B3LYP-D4 in C-PCM water, in PySCF, 13 runs (26 to 39 atoms): 1,278 to 3,907 s each on 32 vCPUs (AMD EPYC, Intel Xeon).", "def2-TZVPD single points in PySCF, in four functionals in SMD water, and in ωB97M-V also in C-PCM and a vacuum, 4 runs (39 atoms): 814 to 1,856 s each on 32 vCPUs (AMD EPYC, Intel Xeon).", "search by a learned potential (OrbMol-v2) plus a model of solvation, 4 runs (13 to 27 atoms): 34 to 209 s each on 16 vCPUs (AMD EPYC).", "relaxation of the lowest candidates by B3LYP-D4 in C-PCM water, in PySCF, 2 runs (26 to 27 atoms): 186 to 208 s each on 16 vCPUs (AMD EPYC).", "relaxation of the lowest candidates by B3LYP-D4 in C-PCM water, in PySCF, 3 runs (3 to 13 atoms): 17 to 130 s each on 4 vCPUs (AMD EPYC).", "vibrations by B3LYP-D4 in C-PCM water, in PySCF, 3 runs (3 to 13 atoms): 7 to 184 s each on 4 vCPUs (AMD EPYC, Intel Xeon).", "search by a learned potential (OrbMol-v2) plus a model of solvation, 2 runs (3 to 4 atoms): 10 to 60 s each on 4 vCPUs (AMD EPYC).", "def2-TZVPD single points in PySCF, in four functionals in SMD water, and in ωB97M-V also in C-PCM and a vacuum (26 atoms): 1,118 s on 8 vCPUs (AMD EPYC).", "def2-TZVPD single points in PySCF, in four functionals in SMD water, and in ωB97M-V also in C-PCM and a vacuum, 3 runs (3 to 13 atoms): 18 to 108 s each on 4 vCPUs (AMD EPYC, Intel Xeon).", "def2-TZVPD single points in PySCF, in four functionals in SMD water, and in ωB97M-V also in C-PCM and a vacuum (27 atoms): 882 s on 16 vCPUs (AMD EPYC)."]}